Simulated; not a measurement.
{"formula": "C12H8F2N2O2", "space_group": "P-1", "property": "electric field gradients and quadrupole couplings", "method": {"name": "r²SCAN+rVV10", "program": "dft", "known_error": "In our tests on 74 crystals, 83 quadrupole couplings of various elements lay typically 10% from the measured ones, and within 25% four times in five, though small ones can be far off."}, "notes": ["The gradients are for atoms at rest. Vzz is the tensor's principal value of largest size. A coupling is the size of eQVzz/h, for the isotope's tabulated quadrupole moment Q (Stone, IAEA, INDC(NDS)-0833, 2021). A site's number counts its element's sites in the structure's order.", "Our tests had no ²H, and no ¹⁴N in a molecule. Where water or a CH₃, NH₃ or NH₄ group turns, a measured coupling is an average, and can be far smaller.", "The remaining notes are on the crystal's structure and ground state.", "In a crystal of molecules, the gap in r²SCAN+rVV10 was typically 35 to 45% narrower than by G₀W₀ in our tests."], "caution": "Some of these results are doubtful; see the notes after them.", "values": {"sites": {"C1": {"Vzz_1e21_V_per_m2": 4.77, "asymmetry": 0.39}, "C2": {"Vzz_1e21_V_per_m2": 2.2, "asymmetry": 0.7}, "C3": {"Vzz_1e21_V_per_m2": -2.42, "asymmetry": 0.1}, "C4": {"Vzz_1e21_V_per_m2": 4.33, "asymmetry": 0.8}, "C5": {"Vzz_1e21_V_per_m2": 3.4, "asymmetry": 0.89}, "C6": {"Vzz_1e21_V_per_m2": 2.89, "asymmetry": 0.09}, "C7": {"Vzz_1e21_V_per_m2": 1.83, "asymmetry": 0.44}, "C8": {"Vzz_1e21_V_per_m2": 4.03, "asymmetry": 0.17}, "C9": {"Vzz_1e21_V_per_m2": 3.75, "asymmetry": 0.54}, "C10": {"Vzz_1e21_V_per_m2": -1.09, "asymmetry": 0.38}, "C11": {"Vzz_1e21_V_per_m2": 2.09, "asymmetry": 0.98}, "C12": {"Vzz_1e21_V_per_m2": 2.29, "asymmetry": 0.1}, "H1": {"Vzz_1e21_V_per_m2": 2.89, "asymmetry": 0.05, "isotope": "2H", "quadrupole_coupling_size_MHz": 0.199, "highest_NQR_line_MHz": 0.152}, "H2": {"Vzz_1e21_V_per_m2": 2.44, "asymmetry": 0.17, "isotope": "2H", "quadrupole_coupling_size_MHz": 0.168, "highest_NQR_line_MHz": 0.133}, "H3": {"Vzz_1e21_V_per_m2": 2.92, "asymmetry": 0.04, "isotope": "2H", "quadrupole_coupling_size_MHz": 0.202, "highest_NQR_line_MHz": 0.153}, "H4": {"Vzz_1e21_V_per_m2": 2.8, "asymmetry": 0.06, "isotope": "2H", "quadrupole_coupling_size_MHz": 0.193, "highest_NQR_line_MHz": 0.148}, "H5": {"Vzz_1e21_V_per_m2": 2.84, "asymmetry": 0.07, "isotope": "2H", "quadrupole_coupling_size_MHz": 0.196, "highest_NQR_line_MHz": 0.151}, "H6": {"Vzz_1e21_V_per_m2": 2.92, "asymmetry": 0.07, "isotope": "2H", "quadrupole_coupling_size_MHz": 0.202, "highest_NQR_line_MHz": 0.155}, "H7": {"Vzz_1e21_V_per_m2": 3.06, "asymmetry": 0.22, "isotope": "2H", "quadrupole_coupling_size_MHz": 0.212, "highest_NQR_line_MHz": 0.17}, "H8": {"Vzz_1e21_V_per_m2": 2.89, "asymmetry": 0.08, "isotope": "2H", "quadrupole_coupling_size_MHz": 0.2, "highest_NQR_line_MHz": 0.154}, "O1": {"Vzz_1e21_V_per_m2": 12.9, "asymmetry": 0.23, "isotope": "17O", "quadrupole_coupling_size_MHz": 7.99, "highest_NQR_line_MHz": 2.37}, "O2": {"Vzz_1e21_V_per_m2": -12.3, "asymmetry": 0.58, "isotope": "17O", "quadrupole_coupling_size_MHz": 7.63, "highest_NQR_line_MHz": 2.16}, "N1": {"Vzz_1e21_V_per_m2": -9.21, "asymmetry": 0.02, "Vzz_axis": "at 57° to its shortest bond (to C)", "isotope": "14N", "quadrupole_coupling_size_MHz": 4.55, "highest_NQR_line_MHz": 3.43}, "N2": {"Vzz_1e21_V_per_m2": -7.17, "asymmetry": 0.61, "Vzz_axis": "at 89° to the line to its nearest atom, an H", "isotope": "14N", "quadrupole_coupling_size_MHz": 3.54, "highest_NQR_line_MHz": 3.2}, "F1": {"Vzz_1e21_V_per_m2": 27.8, "asymmetry": 0.1}, "F2": {"Vzz_1e21_V_per_m2": 27.9, "asymmetry": 0.13}}}, "structure": {"cell": {"a": 4.199, "b": 9.289, "c": 13.36, "alpha": 105.95, "beta": 88.82, "gamma": 96.74}, "sites": [["C", "2i", 0.0483, 0.427, 0.195], ["C", "2i", 0.0489, 0.8364, 0.892], ["C", "2i", 0.1042, 0.2792, 0.1889], ["C", "2i", 0.1502, 0.5415, 0.8753], ["C", "2i", 0.2238, 0.6927, 0.5705], ["C", "2i", 0.2427, 0.8021, 0.9632], ["C", "2i", 0.2965, 0.6549, 0.9564], ["C", "2i", 0.3031, 0.97, 0.6071], ["C", "2i", 0.3684, 0.8838, 0.2509], ["C", "2i", 0.378, 0.84, 0.6297], ["C", "2i", 0.4041, 0.1412, 0.2857], ["C", "2i", 0.4327, 0.1108, 0.666], ["H", "2i", 0.014, 0.9514, 0.8974], ["H", "2i", 0.0862, 0.4101, 0.5348], ["H", "2i", 0.1391, 0.9574, 0.5432], ["H", "2i", 0.2667, 0.7763, 0.2004], ["H", "2i", 0.3564, 0.8926, 0.026], ["H", "2i", 0.376, 0.2131, 0.6501], ["H", "2i", 0.4171, 0.3639, 0.3122], ["H", "2i", 0.4539, 0.6287, 0.0104], ["O", "2i", 0.0167, 0.6954, 0.4985], ["O", "2i", 0.2782, 0.5724, 0.5872], ["N", "2i", 0.2872, 0.0048, 0.2271], ["N", "2i", 0.3094, 0.2656, 0.2649], ["F", "2i", 0.1933, 0.5414, 0.2716], ["F", "2i", 0.2008, 0.3968, 0.8618]], "relaxed_in": "r²SCAN+rVV10", "starting_structure": "a measured one from the Crystallography Open Database"}, "ground_state": {"method": "r²SCAN+rVV10", "program": "dft", "energy_above_hull_meV_per_atom": 281, "magnetic_order": "none"}, "notes_on_the_results": {"notes": ["By Löwdin's projections, N1's p orbital along the axis of Vzz holds 1.61 electrons, and the two across it 1.17 each on average; N2's p orbital along the axis of Vzz holds 1.59 electrons, and the two across it 1.24 each on average. These counts move charge from anions to cations, so they compare only between sites with like neighbours, and to about 0.03 electron. In our tests such counts followed large changes of a gradient, but not always those of about 10%.", "Where the asymmetry is near 1, Vzz's sign and axis say little.", "The remaining notes are on the crystal's structure and ground state.", "Its volume ends 5% smaller than in the measured structure from which it began. The calculation leaves out thermal and zero-point expansion."]}, "run_times": {"this_property": ["r²SCAN+rVV10 single point with electric field gradients (52 atoms, 96 k-points): 23 s on 16 vCPUs (AMD EPYC).", "r²SCAN+rVV10 single point (52 atoms, 96 k-points): 42 s on 16 vCPUs (Intel Xeon).", "Together these used 17 vCPU-minutes."]}}